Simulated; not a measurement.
{"formula": "Rb2Au2TeSe", "space_group": "Amm2", "property": "spin–orbit splittings at the band edges", "method": {"name": "r²SCAN with spin–orbit coupling", "program": "dft", "known_error": "In our tests on 11 semiconductors with no atom heavier than tellurium, r²SCAN's split-off energies were typically 5% under the measured ones (in Carrier and Wei, arXiv:cond-mat/0403409), while its gaps are usually too narrow, and its spin splittings have had only one test against measurement (Sakano et al., arXiv:1205.3005)."}, "notes": ["The bands, and so the gap, were made self-consistent with spin–orbit coupling, with no atom moved.", "Coordinates of k are in the reciprocal axes of the conventional cell.", "The remaining notes are on the crystal's structure and ground state.", "The gap in r²SCAN+rVV10 is typically 20 to 30% too narrow, by our tests.", "With spin–orbit coupling a gap in r²SCAN+rVV10 is usually too narrow, so it needn't be nearer the real one than the gap without."], "structure": {"cell": {"a": 6.949, "b": 6.947, "c": 8.465}, "sites": [["Rb", "2a", 0, 0, 0], ["Rb", "2b", 0.5, 0, 0.2763], ["Au", "4c", 0.2643, 0, 0.6484], ["Te", "2a", 0, 0, 0.4333], ["Se", "2b", 0.5, 0, 0.8622]], "relaxed_in": "r²SCAN+rVV10", "starting_structure": "a calculated one from the Open Quantum Materials Database"}, "values": {"r²SCAN_gap_without_the_coupling_eV": 2.06, "r²SCAN_gap_with_the_coupling_eV": 1.93, "valence_top_at": "zone-boundary point k = (0, 0, 1)", "conduction_bottom_at": "near k = (0, 0.11, 0)", "valence_spin_splitting_meV": 0, "valence_spin_splitting_coefficient_α_eV_Å": "under 0.05", "conduction_spin_splitting_meV": 120, "conduction_spin_splitting_coefficient_α_eV_Å": 0.66}, "ground_state": {"method": "r²SCAN+rVV10", "program": "dft", "energy_above_hull_meV_per_atom": 22, "magnetic_order": "none"}, "notes_on_the_results": {"notes": ["Without the coupling, neither edge is a threefold level that lies clear of the other bands, so no split-off energy is given.", "Spins at the valence edge: the band's two branches lie within 1 meV of each other. Near the zone-boundary point k = (0, 0, 1) they have no splitting that is linear in k, or one with a coefficient under 0.05 eV Å. The fit gives about 0.030, which is too small to be resolved here.", "Spins at the conduction edge: the band's two branches lie 121 meV apart. The edge lies 0.101 Å⁻¹ from Γ, where time reversal makes them meet, and 28 meV lower than the band there. Near Γ they part by 2αk, with a linear coefficient α of 0.66 eV Å along [0 1 0], 0.47 along [1 0 0], and next to nothing at right angles to both. The spins circle round the point at right angles to k, in Rashba's pattern. Their component along any one axis makes up at most 75% of their squared length, with each direction of k weighted by its splitting squared. But the spin–orbit field that splits the branches keeps less to one axis than the spins do, since they follow it more fully along some axes than along others. The field's share, which is the largest α² over the sum of α² along α's three principal axes, is 66%, and counts as the overall share. Rashba's pattern makes up 93% of the spins' squared length, with the same weights."]}, "run_times": {"this_property": ["r²SCAN single point, 2 runs (6 atoms): 17 s (60 k-points) and 33 s (192 k-points) on 4 vCPUs (Intel Xeon).", "r²SCAN single point with band energies, 3 runs (6 atoms, 60 k-points): from 12 s (bands at 8 k-points) to 25 s (bands at 79 k-points) on 4 vCPUs (Intel Xeon), summing to 50 s.", "r²SCAN+SOC single point with band energies (6 atoms, 60 k-points, with a search for the band edges over many further k-points): 35 s on 16 vCPUs (Intel Xeon).", "Together these used 16 vCPU-minutes."]}}